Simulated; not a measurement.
{"formula": "Mn2O(PO4)", "space_group": "C2/c", "property": "magnetic ordering temperature, exchange couplings and magnons", "method": {"name": "r²SCAN+U (U = 1.7 eV on Mn) fit to collinear orders' energies, with a classical Monte Carlo", "program": "The DFT code and UppASD 6.0.2", "known_error": "On oxides and fluorides with a U it was mostly too low, and came within a quarter of the measured ordering temperature for 7 of 9 in our first test but only 1 of 11 in a second, where it gave 0.1 to 2 times the measured one, and it was far too high for a ferromagnetic iodide."}, "notes": ["These values belong to the calculated collinear order, which may well not be the real one, and another order would have others.", "The couplings are from the energies of collinear orders, with the relaxed crystal held. 26 runs were made, in cells of up to 32 atoms. The k-meshes have 48 to 96 points. The order's distortion, which is averaged out of the structure, is left out of these runs too. It lowers the calculated order, so the model can understate that order's stability and its ordering temperature.", "The model leaves out anisotropy, which can hold a collinear order against a small gain.", "The Curie–Weiss temperature is much rougher than an ordering temperature, and can have the wrong sign where couplings compete.", "A coupling's neighbours are the number of such pairs that an atom of its first site has, on average.", "With a U the couplings and magnons may still be too strong. Classical spins order too low, which can hide that in the temperature.", "An element's sites are numbered as they come in the structure.", "The remaining notes are on the crystal's structure and ground state.", "In our tests on oxides of divalent Mn or Ni, the gap in r²SCAN with a U was mostly too narrow, by up to 1.8 eV.", "r²SCAN+U can choose the wrong magnetic order, or give one to a crystal that really has none."], "caution": "Some of these results are doubtful; see the notes after them.", "structure": {"cell": {"a": 8.055, "b": 7.564, "c": 7.064, "beta": 120.86}, "sites": [["Mn", "4a", 0, 0, 0], ["Mn", "4c", 0.25, 0.25, 0], ["P", "4e", 0, 0.369, 0.25], ["O", "4e", 0, 0.9008, 0.25], ["O", "8f", 0.0375, 0.2461, 0.0995], ["O", "8f", 0.1798, 0.4838, 0.3771]], "relaxed_in": "r²SCAN+U (U = 1.7 eV on Mn)", "starting_structure": "a calculated one from the Materials Project"}, "values": {"neel_temperature_K": null, "mean_field_temperature_K": null, "curie_weiss_temperature_K": -125, "model_keeps_the_order": false, "magnon_bandwidth_meV": null, "mean_spins_with_what_they_induce_μB": {"Mn1": 4.0, "Mn2": 5.0}, "chief_couplings": [{"pair": "Mn1–Mn2", "distance_Å": 2.76, "neighbours": 2, "spins": "opposed", "J_meV": -20.6}, {"pair": "Mn1–Mn2", "distance_Å": 3.58, "neighbours": 2, "spins": "half opposed", "J_meV": 1.7}, {"pair": "Mn1–Mn2", "distance_Å": 6.44, "neighbours": 2, "spins": "half opposed", "J_meV": 2.0}, {"pair": "Mn1–Mn1", "distance_Å": 3.53, "neighbours": 2, "spins": "half opposed", "J_meV": 9.3}, {"pair": "Mn2–Mn2", "distance_Å": 3.76, "neighbours": 2, "spins": "half opposed", "J_meV": -3.7}, {"pair": "Mn2–Mn2", "distance_Å": 5.52, "neighbours": 2, "spins": "parallel", "J_meV": -1.5}]}, "ground_state": {"method": "r²SCAN+U", "program": "dft", "energy_above_hull_meV_per_atom": 21, "magnetic_order": "antiferromagnetic"}, "notes_on_the_results": {"notes": ["They are fitted to E = −Σ J e·e over pairs of unit vectors, so a positive J favours parallel spins. There are 16 couplings, out to 6.6 Å, which take in those of longer bonds. Of the couplings, 10 are too small to tell from none, and taken as none. The fit has no separate term for one bond within that reach, at 6.33 Å, so its coupling is either missing or taken in by others. The fit misses the energies by 0.51 meV per spin, where those energies span 48 meV per spin. With only 7 of the couplings it misses by 1.3, so the others may be standing in for something else, and the results are rough.", "All of one atom's couplings add up to: Mn1 +41.3, Mn2 +38.4 meV. In such a sum each counts as positive where it favours this order. In the model, parallel spins lie 35 meV per spin above this order, with the structure held.", "Cooled in UppASD, the model ends in a spiral or canted state, 1.9 meV per spin below this order. That gain is 8.7% of the cooled state's energy. In that state the Mn1–Mn1 pairs at 3.53 Å that are opposed in this order have a mean cosine of +0.32, and the Mn1–Mn1 pairs at 3.53 Å that are parallel in this order have a mean cosine of +0.32.", "In a classical Monte Carlo (UppASD) the cooled state orders at 41 K, against 171 K in mean field. Since that state isn't the collinear order that was calculated, neither of its temperatures is given as a value.", "With the same couplings, quantum spins that all had one S would have mean-field and Curie–Weiss temperatures (S + 1)/S times as large as these classical ones. But the model's moments differ in size, and if the real spins do too, no such factor holds.", "The remaining notes are on the crystal's structure and ground state.", "Another structure of this formula, one from the Materials Project in space group P-1, lies 20 meV per atom below the crystal.", "In rougher runs, whose k-points may differ, another magnetic order lies only 1.6 meV per Mn below the one that is given, and has a gap in r²SCAN+U that is about 0.3 eV wider.", "In its magnetic order, a distortion shifts atoms by up to 0.01 Å, which is averaged out in the structure that is given."]}, "run_times": {"this_property": ["r²SCAN+U single point, 26 runs (spin-polarised): from 10 s (32 atoms, 48 k-points) to 49 s (32 atoms, 60 k-points) on 16 vCPUs, summing to 9.7 min.", "UppASD, classical Heisenberg Monte Carlo temperature scan with the model's ground state (8 spins and 36 couplings per cell, supercells of some thousands of spins): 39 s on 16 vCPUs (AMD EPYC).", "Together these used 2.8 vCPU-hours."]}}